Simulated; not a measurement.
{"formula": "SrAuZn2Si", "space_group": "I4mm", "property": "electric field gradients and quadrupole couplings", "method": {"name": "r²SCAN", "program": "dft", "known_error": "These runs use's own PAW data, which differ from the ground state's."}, "notes": ["The gradients are for atoms at rest. Vzz is the tensor's principal value of largest size. A coupling is the size of eQVzz/h, for the isotope's tabulated quadrupole moment Q (Stone, IAEA, INDC(NDS)-0833, 2021).", "Spin–orbit coupling is left out, which can move the gradients at and beside Au. In our tests it moved some heavy elements' by next to nothing, and Bi's in Bi₂Se₃ by over half."], "caution": "Some of these results are doubtful; see the notes after them.", "values": {"sites": {"Sr": {"Vzz_1e21_V_per_m2": 4.64, "asymmetry": 0.0, "isotope": "87Sr", "quadrupole_coupling_size_MHz": 34.2, "highest_NQR_line_MHz": 5.7}, "Au": {"Vzz_1e21_V_per_m2": -18.8, "asymmetry": 0.0, "Vzz_axis": "along c (towards a neighbouring Si)", "isotope": "197Au", "quadrupole_coupling_size_MHz": 249, "highest_NQR_line_MHz": 125}, "Zn": {"Vzz_1e21_V_per_m2": 2.47, "asymmetry": 0.02, "isotope": "67Zn", "quadrupole_coupling_size_MHz": 7.28, "highest_NQR_line_MHz": 2.18}, "Si": {"Vzz_1e21_V_per_m2": 1.98, "asymmetry": 0.0}}}, "structure": {"cell": {"a": 4.265, "c": 10.922}, "sites": [["Sr", "2a", 0, 0, 0], ["Au", "2a", 0, 0, 0.3876], ["Zn", "4b", 0, 0.5, 0.2416], ["Si", "2a", 0, 0, 0.6177]], "relaxed_in": "r²SCAN", "starting_structure": "a calculated one from the Open Quantum Materials Database"}, "ground_state": {"method": "r²SCAN", "program": "dft", "energy_above_hull_meV_per_atom": 2, "magnetic_order": "none"}, "notes_on_the_results": {"notes": ["At Au, a coarser mesh of k-points changes the gradient by 5%.", "By Löwdin's projections in the DFT code, Au's d orbitals hold 9.69 electrons, and dxy + dx²−y² − (dxz + dyz)/2 − dz² is +0.04, with z along the axis of Vzz. These counts move charge from anions to cations, so they compare only between sites with like neighbours, and to about 0.03 electron. A positive imbalance makes Vzz more positive, but uneven p orbitals, which aren't counted, often outweigh it.", "The gradient at Au is less sure than the known error says. Those of linear gold(I) were 11 to 38% too small, and those of square-planar gold(III) up to 1.9 mm/s off, most of all where the measured one is near zero.", "At Sr, Zn and Si, a coarser mesh of k-points may change the gradient by up to a quarter, or by 0.04 × 10²¹ V/m² where it is small."]}, "run_times": {"this_property": ["r²SCAN single point with electric field gradients (5 atoms, 4,000 k-points): 70 s on 4 vCPUs (Intel Xeon).", "r²SCAN single point with electric field gradients on a coarser k-mesh as a check (5 atoms, 1,944 k-points): 34 s on 4 vCPUs (Intel Xeon).", "r²SCAN single point (5 atoms, 864 k-points): 16 s on 4 vCPUs (AMD EPYC).", "Together these used 8.0 vCPU-minutes."]}}